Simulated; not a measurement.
{"material": "A free film of θ (C2/m) Al2O3 with (100) faces, 6 layers of cations thick, in a 2×1 cell, at its crystal's own lattice, with 1 × (NH3 taken up) on each face of the cell", "series": ["A free film of θ (C2/m) Al2O3 with (100) faces, 6 layers of cations thick, in a 2×1 cell, at its crystal's own lattice, with both faces ended alike. What changes is the ending.", "A free film of θ (C2/m) Al2O3 with (100) faces, 6 layers of cations thick, in a 2×1 cell, at its crystal's own lattice, with n × (NH3 taken up) on each face of the cell. What changes is the number n."], "method": "Plane-wave PAW DFT in VASP 6.6.1, with static nuclei and a 600 eV cutoff, on a neutral periodic film of Al24O36H6N2 with 14 Å of vacuum and a dipole correction. It was cut from the crystal's r²SCAN+rVV10 structure (indexed on a cell of 11.771, 2.904 and 5.610 Å at 90.0°, 104.0° and 90.0°), with a face of 5.807 × 5.610 Å at 90.0°. Energies are on a 2×2 k-mesh that is shifted off Γ. Levels are on a 2×2 one with Γ, which can miss a band's edge, and so are HSE06's energies, as differences from r²SCAN+rVV10's. One-shot HSE06 is HSE06's energy and levels on r²SCAN+rVV10's orbitals, without self-consistency. There is no vibrational energy, substrate or electrode. The learned potential PET-MAD, with an electrostatic term of ours, relaxed 660 arrangements of a face on 2 cuts of the crystal, with the inside held, and then 36 whole films. It also relaxed 1 start made from the forms that like films take at another thickness or strain, in a smaller cell or in a like compound. With steps from PET-MAD, r²SCAN+rVV10 relaxed 2 structures, and this is the lowest that keeps the phase. The others ended +0.00 eV from it. No larger cell was searched, and no other phase unless this film or a like one fell into it. Its cations were cut only as they can be in the face's smallest cell. Every atom was free, with no symmetry. The other functionals' values are single points on that structure and on its crystal's. By our own marks, a film keeps its phase if at most a twentieth of its middle layers' bonds break, as few are new, and as vectors they lie within 0.35 Å of the crystal's on average. A bond that moves by over 1.2 Å counts as broken.", "known_errors": ["r²SCAN+rVV10's adsorption energies of water, with no vibrations, against 10 heats measured on oxides' powders: 39% off on average (our mark is 25%), and 10 are too large in size; the changes between them are 59% off (mark 50%), and 26 of 33 go the right way. This missed our marks.", "r²SCAN+rVV10's adsorption energies of water and ammonia, with no vibrations, against 6 from thermal desorption off single faces of TiO2 and MgO: 24% off on average (our mark is 25%), and 5 are too large in size; the changes between them are 40% off (mark 50%), and 6 of 6 go the right way. This met our marks.", "r²SCAN+rVV10's surface energies with water, against 7 measured on powders: 62% off on average (our mark is 25%), and 0 are too large in size; the changes between them are 92% off (mark 50%), and 13 of 17 go the right way. This missed our marks.", "The crystals' ionisation energies in HSE06, one-shot or self-consistent, against 9 from photoemission on oxides and GaN: 7% off on average (our mark is 10%), and 3 are too large in size; the changes between them are 71% off (mark 50%), and 24 of 27 go the right way. This missed our marks.", "A search with twice the effort, from another seed, found a lower form, by over 0.02 J/m², in 3 of 34 films with an ending or moved ions that keep their phase. The largest gain was 0.09 J/m², or 8% of their mean surface energy.", "The records give the forms so found, but a film with no such start may have missed as much.", "With hydrogen on the faces, the levels depend on which of several nearly tied arrangements is lowest. In 33 of our first 94 watered films with several forms, those within 0.1 eV of each other differed by over 0.5 eV in the vacuum's step, and by up to 1.9 eV, or 30% of an ionisation energy.", "In PBEsol, Quantum ESPRESSO's energies for each area differ from VASP's by 1.1% on average, in 82 of our bare films.", "On average over the 27 of our bare Al2O3 films that had both, one-shot HSE06 differs from self-consistent HSE06 by 0.2% in the energy for each area, +0.06 eV (+0.8%) in the ionisation energy and -0.01 eV (-0.2%) in the gap."], "doubts": ["Some of these results are doubtful; see the notes after them."], "thickness_at_the_crystal's_density_nm": 1.71, "r²SCAN+rVV10_phase": "Of the 56 bonds that its middle has as cut, it has broken 0, and it has made 0 new. As vectors they lie 0.01 Å from the crystal's. The coordination there is 4.9. So it keeps its phase.", "energies": {"about": "The film's energy over that of its crystal and the gases, for the area of its two faces, so it's their mean. The cell takes up 2 NH3, as free molecules at 0 K.", "surface_energy_J_per_m2": {"r²SCAN+rVV10": 0.521, "r²SCAN": 0.384, "PBEsol": 0.319, "LDA": 0.368, "one-shot HSE06": 0.329, "spread_as_percent_of_the_main_value": 39}, "the_compound's_usual_phase": "α (corundum, R-3c)", "the_film's_energy_over_that_phase's_crystal_and_the_gases_meV_per_cation": {"r²SCAN+rVV10": 165.2, "r²SCAN": 119.7, "PBEsol": 148.7, "LDA": 190.2, "one-shot HSE06": 100.9}, "its_own_crystal's_part_of_that_meV_per_cation": {"r²SCAN+rVV10": 76.9, "r²SCAN": 54.6, "PBEsol": 94.7, "LDA": 127.8, "one-shot HSE06": 45.1}, "coverage": "3.07 × (NH3 taken up) per nm²", "energy_of_the_change_from_the_bare_film_eV": {"for": "each (NH3 taken up)", "r²SCAN+rVV10": -0.97, "r²SCAN": -0.839, "PBEsol": -0.837, "LDA": -1.108, "one-shot HSE06": -0.705, "methods_agree_on_the_sign": "yes"}}, "r²SCAN+rVV10_stress": {"about": "The film's stress beyond its crystal's, as the mean of its two faces. It's positive where a face would shrink, and x is along the cell's first axis.", "surface_stress_N_per_m": {"xx": 2.51, "yy": 2.1, "xy": 0.0}}, "levels_eV": {"the_top's_vacuum_over_the_bottom's": {"r²SCAN+rVV10": 0.0, "r²SCAN": 0.0, "PBEsol": 0.0, "LDA": 0.0}, "about_the_edges": "Against the vacuum beside each face. The film's own edges are its last filled and first empty levels, wherever in the film they lie. The crystal's edges are those of the bulk, placed by the mean potential at the middle layers' cations, so they leave out surface states and confinement.", "the_film's_own_edges": {"r²SCAN+rVV10": {"top": {"ionisation_energy": 4.43, "electron_affinity": 0.56}, "bottom": {"ionisation_energy": 4.43, "electron_affinity": 0.56}, "gap": 3.88}, "one-shot HSE06": {"top": {"ionisation_energy": 5.28, "electron_affinity": 0.66}, "bottom": {"ionisation_energy": 5.28, "electron_affinity": 0.66}, "gap": 4.62}}, "the_crystal's_edges": {"r²SCAN+rVV10": {"top": {"ionisation_energy": 4.36, "electron_affinity": -1.2}, "bottom": {"ionisation_energy": 4.36, "electron_affinity": -1.2}, "gap": 5.56}, "one-shot HSE06": {"top": {"ionisation_energy": 5.2, "electron_affinity": -1.36}, "bottom": {"ionisation_energy": 5.2, "electron_affinity": -1.36}, "gap": 6.57}}, "change_in_the_crystal's_ionisation_energy_from_the_bare_film_as_the_faces'_mean": {"r²SCAN+rVV10": -2.67, "one-shot HSE06": -2.68, "methods_agree_on_the_sign": "yes"}}, "r²SCAN+rVV10_structure": {"about": "Coordinations are Hoppe's effective ones, with their weighted bond lengths. An anion's charge is Bader's, with its hydrogens'. A face's anions are those down to 1.2 Å under its outer layer of cations.", "space_group_within_0.05_A": "P1", "its_cut_leaves_two_like_faces": true, "the_crystal": {"coordination": 4.9, "bond_A": 1.85, "bader_charge_e": 2.5, "anions": ["8 O on 3 cations at 1.81 Å, -1.66 e", "4 O on 4 cations at 1.93 Å, -1.68 e"]}, "layers_of_cations_from_the_top": {"coordination": [4.7, 4.9, 4.9, 4.9, 4.9, 4.7], "bond_A": [1.855, 1.849, 1.85, 1.85, 1.849, 1.855], "bader_charge_e": [2.5, 2.51, 2.51, 2.51, 2.51, 2.5]}, "spacings_between_them_A": [2.843, 2.85, 2.841, 2.849, 2.843], "their_changes_from_the_crystal's_percent": [0.0, -0.6, 0.0, -0.7, 0.0], "each_face's_anions_and_any_foreign_ones_inside": {"top": ["1 NH3 on 1 cation at 2.07 Å, +0.02 e", "4 O on 3 cations at 1.88 Å, -1.67 e"], "bottom": ["1 NH3 on 1 cation at 2.08 Å, +0.02 e", "4 O on 3 cations at 1.88 Å, -1.67 e"]}, "cell_A": [[5.807, 0.0, 0.0], [0.0, 5.61, 0.0], [0.0, 0.0, 33.9]], "fractional_positions": {"H": "0.4946 0.2936 0.7942; 0.6440 0.5454 0.7940; 0.3596 0.5539 0.7938; 0.6116 0.3512 0.2084; 0.5651 0.6421 0.2082; 0.3450 0.4543 0.2058", "N": "0.4997 0.4634 0.7841; 0.5035 0.4825 0.2174", "O": "0.2433 0.6894 0.7265; 0.7565 0.6894 0.7265; 0.2435 0.2463 0.7257; 0.7563 0.2463 0.7257; 0.4999 0.9634 0.6717; 0.9999 0.9634 0.6709; 0.4999 0.4727 0.6672; 0.9999 0.4731 0.6648; 0.2513 0.1895 0.6139; 0.7485 0.1895 0.6139; 0.7483 0.7413 0.6107; 0.2514 0.7413 0.6107; 0.9998 0.9502 0.5590; 0.4998 0.9496 0.5588; 0.9998 0.5002 0.5554; 0.4998 0.4996 0.5553; 0.2497 0.2144 0.5025; 0.7500 0.2144 0.5025; 0.7500 0.7314 0.4989; 0.2496 0.7314 0.4989; 0.4998 0.4461 0.4461; 0.9998 0.4455 0.4461; 0.4998 0.9962 0.4427; 0.9998 0.9955 0.4425; 0.2514 0.2044 0.3908; 0.7483 0.2044 0.3907; 0.2512 0.7561 0.3875; 0.7484 0.7562 0.3875; 0.9998 0.4726 0.3366; 0.4998 0.4731 0.3342; 0.0000 0.9825 0.3306; 0.4998 0.9824 0.3297; 0.7563 0.6996 0.2758; 0.2434 0.6995 0.2757; 0.7564 0.2563 0.2749; 0.2434 0.2566 0.2749", "Al": "0.5000 0.4676 0.7229; 0.9999 0.4681 0.7176; 0.7518 0.9666 0.7008; 0.2480 0.9667 0.7008; 0.7463 0.4669 0.6373; 0.2534 0.4669 0.6373; 0.4999 0.9799 0.6162; 0.9999 0.9815 0.6160; 0.7496 0.7108 0.5538; 0.2501 0.7108 0.5538; 0.9998 0.2230 0.5315; 0.4998 0.2224 0.5314; 0.4998 0.7233 0.4700; 0.9998 0.7226 0.4700; 0.2501 0.2349 0.4477; 0.7496 0.2348 0.4477; 0.9999 0.9642 0.3855; 0.4998 0.9658 0.3853; 0.7463 0.4788 0.3641; 0.2533 0.4788 0.3641; 0.7518 0.9791 0.3007; 0.2480 0.9792 0.3006; 0.9998 0.4775 0.2838; 0.4990 0.4779 0.2786"}}, "notes_on_the_results": {"doubts": ["The first empty level of the film lies so near the vacuum's that it may be a state of the vacuum."]}, "run_times": ["a crystal's r²SCAN+rVV10 relaxation in VASP, with steps from PET-MAD (10 atoms): 394 s on 16 vCPUs (Intel Xeon).", "a search of the faces with the learned potential PET-MAD, 6 runs (30 to 68 atoms): 147 to 583 s each on 16 vCPUs (AMD EPYC, Intel Xeon).", "a film's r²SCAN+rVV10 relaxation in VASP, with steps from PET-MAD (30 atoms): 309 s on 16 vCPUs (AMD EPYC).", "a film's r²SCAN+rVV10 relaxation in VASP, with steps from PET-MAD, 2 runs (68 atoms): 673 to 821 s each on 32 vCPUs (AMD EPYC, Intel Xeon).", "relaxations with the learned potential PET-MAD, 3 runs (30 to 68 atoms): 26 to 35 s each on 8 vCPUs (AMD EPYC, Intel Xeon).", "a film's single points in VASP, in r²SCAN+rVV10, r²SCAN, PBEsol and the LDA, with Bader's charges by critic2 (68 atoms): 837 s on 32 vCPUs (AMD EPYC).", "a film's one-shot HSE06 single point in VASP, after one in r²SCAN+rVV10, 2 runs (30 to 68 atoms): 154 to 665 s each on 16 vCPUs (Intel Xeon).", "a crystal's single points in VASP, in r²SCAN+rVV10, r²SCAN, PBEsol and the LDA, with Bader's charges by critic2, 2 runs (10 to 20 atoms): 132 to 187 s each on 16 vCPUs (AMD EPYC).", "a crystal's one-shot HSE06 single point in VASP, after one in r²SCAN+rVV10 (20 atoms): 72 s on 16 vCPUs (Intel Xeon).", "a crystal's one-shot HSE06 single point in VASP, after one in r²SCAN+rVV10, 3 runs (10 atoms): 91 to 212 s each on 8 vCPUs (AMD EPYC).", "a crystal's r²SCAN+rVV10 relaxation in VASP, with steps from PET-MAD (10 atoms): 409 s on 8 vCPUs (AMD EPYC).", "a crystal's single points in VASP, in r²SCAN+rVV10, r²SCAN, PBEsol and the LDA, with Bader's charges by critic2, 2 runs (10 atoms): 132 to 185 s each on 8 vCPUs (AMD EPYC).", "a film's single points in VASP, in r²SCAN+rVV10, r²SCAN, PBEsol and the LDA, with Bader's charges by critic2 (30 atoms): 259 s on 16 vCPUs (AMD EPYC).", "a film's HSE06 single point in VASP, after one in r²SCAN+rVV10 (30 atoms): 613 s on 32 vCPUs (AMD EPYC).", "a crystal's HSE06 single point in VASP, after one in r²SCAN+rVV10 (10 atoms): 283 s on 16 vCPUs (AMD EPYC).", "a molecule's r²SCAN+rVV10 relaxation in VASP, and its single points in the other functionals (4 atoms): 344 s on 16 vCPUs (Intel Xeon)."]}